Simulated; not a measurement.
{"formula": "Sc3TiSn2C2", "space_group": "P3m1", "property": "Mössbauer parameters", "of": {"nucleus": "119Sn"}, "method": {"name": "r²SCAN", "program": "dft", "known_error": "In our tests its isomer shifts missed 27 measured ones by 0.12 mm/s on average, and its splittings were typically a quarter off, and too large for tin(II)."}, "notes": ["The parameters are for atoms at rest. Velocities are for the γ ray of 23.87 keV. The splitting has the sign of eQVzz, for the excited level's tabulated quadrupole moment Q of −132 mb (Stone, IAEA, INDC(NDS)-0833, 2021). A site's number counts its element's sites in the structure's order.", "The isomer shift is against CaSnO₃ or SnO₂, from the density at the nucleus by a straight line that is fitted to the measured shifts of 27 sites. How well it ranks similar crystals hasn't been tested.", "Spin–orbit coupling is left out, which can move the gradients at and beside Sn. In our tests it moved some heavy elements' by next to nothing, and Bi's in Bi₂Se₃ by over half.", "The remaining notes are on the crystal's structure and ground state.", "r²SCAN puts grey tin, the reference for Sn, about 0.1 eV per atom too far below white tin, the metal (against the real difference in Mehl et al., arXiv:2010.07168). So a metal's formation energy can be about 0.1 eV too high for each Sn atom, as our fit to measured intermetallics also finds, with a wide scatter. That changes its energy above the hull only where elemental Sn is a competing phase."], "structure": {"cell": {"a": 3.314, "c": 14.52}, "sites": [["Sc", "1a", 0, 0, 0], ["Sc", "1a", 0, 0, 0.3418], ["Sc", "1b", "1/3", "2/3", 0.5097], ["Ti", "1b", "1/3", "2/3", 0.8406], ["Sn", "1a", 0, 0, 0.6828], ["Sn", "1b", "1/3", "2/3", 0.1699], ["C", "1c", "2/3", "1/3", 0.4262], ["C", "1c", "2/3", "1/3", 0.9119]], "relaxed_in": "r²SCAN", "starting_structure": "a calculated one from the Open Quantum Materials Database"}, "values": {"sites": {"Sn1": {"isomer_shift_mm_per_s": 2.16, "quadrupole_splitting_mm_per_s": 2.83, "Vzz_1e21_V_per_m2": -34.1, "asymmetry": 0, "Vzz_axis": "along c"}, "Sn2": {"isomer_shift_mm_per_s": 2.2, "quadrupole_splitting_mm_per_s": 2.99, "Vzz_1e21_V_per_m2": -36.0, "asymmetry": 0, "Vzz_axis": "along c"}}, "mean_isomer_shift_mm_per_s": 2.18}, "ground_state": {"method": "r²SCAN", "program": "dft", "energy_above_hull_meV_per_atom": 36, "magnetic_order": "none"}, "notes_on_the_results": {"notes": ["By Löwdin's projections, Sn1's valence shell holds 1.52 s and 2.95 p electrons, of which the p orbital along the axis of Vzz holds 1.30 electrons, and the two across it 0.82 each on average; Sn2's valence shell holds 1.52 s and 2.97 p electrons, of which the p orbital along the axis of Vzz holds 1.33 electrons, and the two across it 0.82 each on average. These counts move charge from anions to cations, so they compare only between sites with like neighbours, and to about 0.03 electron. In our tests such counts followed large changes of a gradient, but not always those of about 10%. In a few test crystals an s electron was worth about +3.6 mm/s of shift, and a p electron −0.4."]}, "run_times": {"this_property": ["r²SCAN single point with electric field gradients, 2 runs (8 atoms): 14 s (1,805 k-points) and 23 s (3,042 k-points) on 16 vCPUs (AMD EPYC).", "r²SCAN single point (8 atoms, 900 k-points): 35 s on 4 vCPUs (AMD EPYC).", "Together these used 12 vCPU-minutes."]}}